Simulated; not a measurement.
{"formula": "SrAg2O2", "space_group": "I4_1/amd", "property": "Seebeck coefficient against doping and temperature", "of": {"carriers": "holes"}, "method": {"name": "Boltzmann equation at a constant relaxation time, on r²SCAN's bands with spin–orbit coupling", "program": "The DFT code and BoltzTraP2 26.3.1", "known_error": "In our only tests with gaps over 1 eV in r²SCAN, on three oxides and TiCoSb, whose gaps reach 2.2 eV, it fell short of all 14 measured coefficients, typically by a third."}, "notes": ["BoltzTraP2 interpolated the bands from 264 k-points that symmetry leaves distinct, and misses further points near the edges by about 1 meV.", "Each mass is that of one parabolic band with as many holes and the same conductivity or Seebeck coefficient.", "The values without an axis are for grains of all orientations side by side.", "While one sign of carrier conducts, the coefficient depends on how the relaxation time changes with energy, and not on its length. The second set of values has scattering in proportion to the density of states, which in doped crystals missed measurements by more, nearly always falling short, and sometimes had the wrong sign.", "Doping only moves the Fermi level in the static crystal's bands, which is crude at 10²¹ per cm³. Phonon drag and polarons are left out, and whether the crystal can be so doped or so heated isn't calculated.", "The remaining notes are on the crystal's structure and ground state.", "r²SCAN puts Cu's and Ag's filled d levels too high, so such a compound's gap is typically 0.8 to 1.5 eV too narrow, and can close."], "caution": "Some of these results are doubtful; see the notes after them.", "structure": {"origin_choice": 2, "cell": {"a": 5.613, "c": 10.589}, "sites": [["Ag", "8c", 0, 0, 0], ["Sr", "4b", 0, 0.25, 0.375], ["O", "8e", 0, 0.25, 0.1464]], "relaxed_in": "r²SCAN", "starting_structure": "a calculated one, made by putting other elements into a structure from the Materials Project or the Crystallography Open Database and relaxing it with the learned potential PET-OMat"}, "values": {"net_doping_per_cm3": [1e+18, 1e+19, 1e+20, 1e+21], "seebeck_coefficient_microvolt_per_K": {"300 K": [602, 404, 216, 73], "600 K": [707, 509, 314, 138], "900 K": [769, 571, 374, 186]}, "seebeck_coefficient_with_scattering_by_density_of_states_microvolt_per_K": {"300 K": [515, 320, 145, 10], "600 K": [630, 432, 238, 66], "900 K": [700, 503, 306, 122]}, "seebeck_coefficient_by_axis_microvolt_per_K": {"a": {"300 K": [602, 405, 216, 73], "600 K": [708, 510, 315, 140], "900 K": [771, 573, 376, 188]}, "c": {"300 K": [601, 404, 216, 73], "600 K": [704, 505, 310, 131], "900 K": [761, 563, 366, 176]}}, "conductivity_over_relaxation_time_1e18_per_ohm_m_s": {"300 K": [0.017, 0.17, 1.6, 12], "600 K": [0.011, 0.11, 1.1, 8.0], "900 K": [0.0069, 0.068, 0.67, 5.6]}, "conductivity_over_relaxation_time_by_axis_1e18_per_ohm_m_s": {"a": {"300 K": [0.02, 0.2, 2.0, 14], "600 K": [0.013, 0.13, 1.3, 9.6], "900 K": [0.0083, 0.082, 0.81, 6.8]}, "c": {"300 K": [0.011, 0.1, 1.0, 7.3], "600 K": [0.0067, 0.067, 0.64, 4.8], "900 K": [0.0041, 0.041, 0.4, 3.3]}}, "undoped_seebeck_coefficient_microvolt_per_K": {"900 K": -701}, "undoped_seebeck_coefficient_with_scattering_by_density_of_states_microvolt_per_K": {"900 K": -973}, "undoped_seebeck_coefficient_by_axis_microvolt_per_K": {"a": {"900 K": -370}, "c": {"900 K": -954}}, "undoped_conductivity_over_relaxation_time_1e18_per_ohm_m_s": {"900 K": 0.00017}, "undoped_conductivity_over_relaxation_time_by_axis_1e18_per_ohm_m_s": {"a": {"900 K": 0.00011}, "c": {"900 K": 0.00029}}, "undoped_carriers_of_each_sign_per_cm3": {"900 K": 4300000000000000.0}, "fermi_level_below_the_valence_band_top_eV": {"300 K": [-0.11, -0.05, 0.02, 0.13], "600 K": [-0.3, -0.18, -0.06, 0.08], "900 K": [-0.53, -0.35, -0.17, 0.03]}, "conductivity_mass_in_electron_masses": {"300 K": [1.7, 1.7, 1.7, 2.4], "600 K": [2.6, 2.6, 2.7, 3.5], "900 K": [4.1, 4.1, 4.2, 5.0]}, "seebeck_mass_in_electron_masses": {"300 K": [2.3, 2.3, 2.4, 2.5], "600 K": [2.6, 2.6, 2.6, 2.7], "900 K": [2.8, 2.8, 2.8, 2.8]}, "highest_power_factor_over_relaxation_time_1e10_W_per_m_K2_s": {"300 K": 8.7, "600 K": 16, "900 K": 19}, "doping_at_that_power_factor_per_cm3": {"300 K": 3e+20, "600 K": 6e+20, "900 K": 1e+21}, "seebeck_coefficient_at_that_power_factor_microvolt_per_K": {"300 K": 147, "600 K": 175, "900 K": 186}, "gap_of_these_bands_eV": 1.77}, "ground_state": {"method": "r²SCAN", "program": "dft", "energy_above_hull_meV_per_atom": 49, "magnetic_order": "none"}, "notes_on_the_results": {"notes": ["The bands have a gap of 1.77 eV, against a gap of 1.79 eV without spin–orbit coupling.", "Within 0.3 eV of their top, the valence bands have maxima at Γ (one valley) and at Γ (one valley, 0.02 eV lower).", "The undoped values hang on the gap, and the coefficient above all on the assumption that electrons and holes have the same relaxation time. At 900 K they hold only for a perfect crystal, since a real one's defects can outnumber so few carriers. At 900 K the coefficient can be tens of μV/K off, since the sums count no state over 18 kT from the Fermi level. At 300 and 600 K the gap is too wide for the sums to give them.", "The highest power factor is sought among the dopings of 10¹⁷ to 10²¹ per cm³ that give the coefficient the carriers' own sign, and leave the Fermi level within 0.5 eV of the gap. At 900 K it is still rising at one of those limits.", "The remaining notes are on the crystal's structure and ground state.", "The crystal's relaxation began in space group C2/c with 10 atoms in the primitive cell, and ended within 0.03 Å of the higher symmetry of space group I4_1/amd."]}, "run_times": {"this_property": ["r²SCAN+SOC single point with band energies, 3 runs (10 atoms, 60 k-points): from 28 s (bands at 72 k-points) to 38 s (bands at 136 k-points) on 16 vCPUs (Intel Xeon), summing to 1.7 min.", "BoltzTraP2, band interpolation and Boltzmann transport (10 atoms, 7 bands, 264 irreducible k-points): 5 s on 4 vCPUs (Intel Xeon).", "BoltzTraP2, band interpolation and search for valleys (10 atoms, 7 bands, 264 irreducible k-points): 3 s on 4 vCPUs (Intel Xeon).", "Together these used 28 vCPU-minutes."]}}